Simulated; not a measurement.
{"title": "The residual resistivity of Ir (fcc) with Pd on sites of Ir, 12.0 for each 100 of all its sites", "composition, at.%": {"Ir": 88.0, "Pd": 12.0}, "the perfect crystal": "Ir (fcc), Fm-3m (225)", "series": ["The residual resistivity of Ir (fcc) with Pd on sites of Ir", "The residual resistivity of Ir (fcc) with defects, about 12 for each 100 of all the crystal's sites", "The residual resistivity of metals with Pd on sites of the host, about 12 for each 100 of all the crystal's sites"], "method": "The Kubo–Greenwood formula, summed by our own script on the levels and velocities of plane-wave PAW DFT in VASP 6.6.1, in r²SCAN, PBEsol and LDA, all on structures that PBEsol relaxed at 400 eV on 2×2×2 k-points. Each method has one self-consistent run on each cell, on 8 other inequivalent k-points, at 400 eV, with a Gaussian smearing of 0.1 eV and the PBE PAW datasets Pd and Ir. These cells have no spin, since PBEsol, begun with parallel moments, had kept none over 0.15 μB by the end of its relaxation, though its iterations can lose weak ones. A periodic cell conducts perfectly by itself, so each one's conductivity, as a mean over directions, was summed with an added scattering rate η of 0.1 to 0.5 eV (a Lorentzian's half width), and fitted to 1/(ρ + aη) + cη. The result is the cells' mean ρ, and the extrapolation is our own. The atoms are at rest, so it leaves out phonons, as well as grain boundaries, surfaces, spin–orbit coupling and localisation beyond the cell.", "structures found by": "Three supercells of different shapes each had 208 Ir sites. In each, 25 random Ir atoms were replaced by Pd. Each cell was shaken and relaxed on the learned potential PET-MAD, and PBEsol then relaxed its atoms and its cell. The disorder is frozen in, and wasn't annealed. We didn't calculate whether the crystal would hold so much, or would hold it in this form, so a real film may instead have other defects, clusters or a second phase.", "our tests": "We compared about 680 of our results with about 3 defects for each 100 sites, in PBEsol, with the dilute limit by another method and program, which they needn't match exactly. In hosts with ample carriers, about 530 defects with no spin gave a median of 0.99 times that limit, with four fifths between 0.78 and 1.22 times, and all between 0.3 and 2.5. Another 70 weak scatterers, whose limit is under 5 µΩ·cm, gave 0.8 to 2.3 times, and 34 that were run with spin 0.2 to 1.9. In semimetals and other hosts with few carriers, 46 gave 0.1 to 3.3 times. That leaves out the cases that we call unresolved and ten whose guests lay in another place, and no larger amount was compared. The functionals share these errors, so their spread is no bound on them.", "lab check": "This method narrowly passed its lab check on crystals. r²SCAN (or PBEsol, for three with moments) was off by a factor of 1.32 on average, where our limit for passing is 1.35, against the measured residual resistivities of 21 crystals with 2 to 26% of vacancies or solutes. It gave 0.6 to 1.3 times the measured value, but 3.5 times for one nitride whose perfect crystal is unstable. It put in the right order all ten pairs that differ only in amount, and whose measured values differ by over 20%. None had interstitials or exchanged atoms, and none was of NiAl, TiN, Ru, Mo, Rh or Ir.", "doubts": ["Spin–orbit coupling, which these values lack, raised the resistivity of a lone defect of their sort by 18% in our other runs."], "results": {"r²SCAN": {"the residual resistivity, in µΩ·cm": 15.6, "the same from each cell alone, µΩ·cm": [15.4, 16.0, 15.5], "the same from η of 0.2 to 0.6 eV, µΩ·cm": 16.3, "the same for the perfect crystal, which should give zero, µΩ·cm": 0.1, "states at the Fermi level, per eV and atom": 0.95, "the perfect crystal's states there": 0.81}, "PBEsol": {"the residual resistivity, in µΩ·cm": 15.1, "the same from each cell alone, µΩ·cm": [14.7, 15.7, 14.8], "the same from η of 0.2 to 0.6 eV, µΩ·cm": 15.8, "the same for the perfect crystal, which should give zero, µΩ·cm": 0.1, "states at the Fermi level, per eV and atom": 0.99, "the perfect crystal's states there": 0.84}, "LDA": {"the residual resistivity, in µΩ·cm": 14.8, "the same from each cell alone, µΩ·cm": [14.4, 15.3, 14.6], "the same from η of 0.2 to 0.6 eV, µΩ·cm": 15.5, "the same for the perfect crystal, which should give zero, µΩ·cm": 0.1, "states at the Fermi level, per eV and atom": 0.99, "the perfect crystal's states there": 0.84}}, "the methods' range, as % of their mean": 5, "the resistivity over the number of defects for each 100 of all the sites, µΩ·cm": {"r²SCAN": 1.3, "PBEsol": 1.3, "LDA": 1.2}, "each element's rough share of the states at the Fermi level within the atoms' spheres, in r²SCAN, %": {"Ir": 89, "Pd": 11}, "the relaxed cells, in PBEsol": {"density, g/cm³": 21.4, "the perfect crystal's density, g/cm³": 22.6, "swelling over the perfect crystal with as many sites, % by volume (unsure by 0.5 points or more)": 0.3, "the largest principal strain of any cell against the perfect crystal, at equal volumes, % (unsure by up to 2 points)": 0.1, "rms move of the atoms from their sites, Å": 0.02, "shortest and typical distance from an atom of the first element to the nearest of the second, Å": {"Pd–Pd": [2.7, 2.72], "Pd–Ir": [2.68, 2.71], "Ir–Ir": [2.64, 2.68]}}, "the first cell": {"vectors, Å": [[3.839, -9.593, 9.592], [3.837, -7.678, -11.512], [13.431, 5.756, 0.003]], "atoms, Å": [["Pd", 15.36, -13.44, -1.92], ["Pd", 19.19, -9.6, -1.91], ["Pd", 15.36, -11.51, -0.02], ["Pd", 7.67, -5.76, -9.6], ["Pd", 5.77, -9.6, -7.69], ["Pd", 11.5, -3.85, -7.68], ["Pd", 5.76, -11.51, -5.76], ["Pd", 15.34, -5.76, -1.92], ["Pd", 9.6, -13.42, 0.0], ["Pd", 5.75, -7.7, -5.75], ["Pd", 7.68, -9.6, -1.91], ["Pd", 13.44, -9.59, 3.84], ["Pd", 5.75, -5.75, -3.84], ["Pd", 9.6, -3.84, -1.92], ["Pd", 17.26, -3.84, 5.75], ["Pd", 19.18, -7.68, 3.83], ["Pd", 5.76, -3.84, -1.91], ["Pd", 7.66, -1.91, -1.91], ["Pd", 9.61, -0.01, -1.93], ["Pd", 3.84, -7.68, 0.01], ["Pd", 9.6, -1.93, 0.02], ["Pd", 9.57, -7.68, 5.74], ["Pd", 11.51, -5.75, 5.77], ["Pd", 13.44, -3.83, 5.75], ["Pd", 11.52, 3.84, 0.01], ["Ir", 17.27, -3.84, -9.59], ["Ir", 17.25, -5.77, -7.69], ["Ir", 17.27, -7.69, -5.75], ["Ir", 15.34, -11.49, -3.81], ["Ir", 17.27, -9.59, -3.84], ["Ir", 19.19, -7.68, -3.83], ["Ir", 17.28, -11.5, -1.95], ["Ir", 11.5, -5.77, -9.59], ["Ir", 13.47, -3.85, -9.59], ["Ir", 15.35, -1.91, -9.56], ["Ir", 9.59, -9.59, -7.67], ["Ir", 11.52, -7.66, -7.68], ["Ir", 13.44, -5.77, -7.68], ["Ir", 15.35, -3.84, -7.68], ["Ir", 9.59, -11.52, -5.75], ["Ir", 11.52, -9.6, -5.76], ["Ir", 13.44, -7.68, -5.75], ["Ir", 15.36, -5.76, -5.74], ["Ir", 17.22, -3.84, -5.74], ["Ir", 9.6, -13.43, -3.82], ["Ir", 11.52, -11.52, -3.84], ["Ir", 13.43, -9.59, -3.84], ["Ir", 15.35, -7.69, -3.85], ["Ir", 17.27, -5.75, -3.84], ["Ir", 9.57, -15.37, -1.95], ["Ir", 11.53, -13.42, -1.95], ["Ir", 13.41, -11.49, -1.93], ["Ir", 15.37, -9.57, -1.94], ["Ir", 17.27, -7.67, -1.92], ["Ir", 17.26, -9.59, 0.02], ["Ir", 19.19, -7.66, 0.02], ["Ir", 5.74, -7.67, -9.59], ["Ir", 9.55, -3.84, -9.59], ["Ir", 7.71, -7.67, -7.68], ["Ir", 9.59, -5.77, -7.66], ["Ir", 13.45, -1.92, -7.66], ["Ir", 15.35, -0.03, -7.69], ["Ir", 7.73, -9.6, -5.75], ["Ir", 9.58, -7.68, -5.74], ["Ir", 11.52, -5.78, -5.74], ["Ir", 13.44, -3.84, -5.75], ["Ir", 15.36, -1.92, -5.75], ["Ir", 7.68, -11.52, -3.85], ["Ir", 9.6, -9.6, -3.85], ["Ir", 11.52, -7.67, -3.84], ["Ir", 13.42, -5.76, -3.85], ["Ir", 15.34, -3.83, -3.85], ["Ir", 7.67, -13.42, -1.93], ["Ir", 9.6, -11.51, -1.93], ["Ir", 11.5, -9.59, -1.92], ["Ir", 13.42, -7.69, -1.91], ["Ir", 17.28, -3.84, -1.93], ["Ir", 7.7, -15.36, 0.01], ["Ir", 11.54, -11.5, -0.01], ["Ir", 13.42, -9.59, 0.01], ["Ir", 15.34, -7.7, 0.02], ["Ir", 17.27, -5.75, 0.01], ["Ir", 13.41, -11.5, 1.92], ["Ir", 15.37, -9.59, 1.92], ["Ir", 17.26, -7.67, 1.91], ["Ir", 3.81, -7.67, -7.69], ["Ir", 5.74, -5.78, -7.65], ["Ir", 7.7, -3.83, -7.64], ["Ir", 7.7, -5.75, -5.78], ["Ir", 9.58, -3.82, -5.73], ["Ir", 11.53, -1.92, -5.75], ["Ir", 13.41, -0.02, -5.75], ["Ir", 5.75, -9.59, -3.83], ["Ir", 7.69, -7.68, -3.83], ["Ir", 9.59, -5.77, -3.85], ["Ir", 11.52, -3.84, -3.86], ["Ir", 13.43, -1.92, -3.83], ["Ir", 15.36, -0.01, -3.83], ["Ir", 5.73, -11.53, -1.94], ["Ir", 9.61, -7.65, -1.92], ["Ir", 11.53, -5.77, -1.92], ["Ir", 13.41, -3.83, -1.92], ["Ir", 15.34, -1.92, -1.93], ["Ir", 7.66, -11.52, 0.0], ["Ir", 9.61, -9.6, 0.02], ["Ir", 11.52, -7.67, 0.0], ["Ir", 13.42, -5.75, 0.02], ["Ir", 15.34, -3.83, 0.01], ["Ir", 7.68, -13.43, 1.91], ["Ir", 9.59, -11.5, 1.93], ["Ir", 11.5, -9.59, 1.9], ["Ir", 13.43, -7.66, 1.92], ["Ir", 15.35, -5.76, 1.91], ["Ir", 17.27, -3.85, 1.94], ["Ir", 15.38, -7.66, 3.84], ["Ir", 17.25, -5.76, 3.83], ["Ir", 3.83, -5.75, -5.77], ["Ir", 5.75, -3.83, -5.77], ["Ir", 7.66, -1.93, -5.74], ["Ir", 3.8, -7.69, -3.82], ["Ir", 7.69, -3.85, -3.88], ["Ir", 9.6, -1.93, -3.86], ["Ir", 11.54, 0.0, -3.84], ["Ir", 13.43, 1.94, -3.83], ["Ir", 5.76, -7.68, -1.93], ["Ir", 7.69, -5.78, -1.91], ["Ir", 11.55, -1.93, -1.93], ["Ir", 13.42, -0.01, -1.92], ["Ir", 5.76, -9.61, 0.01], ["Ir", 7.67, -7.67, 0.01], ["Ir", 9.6, -5.76, 0.01], ["Ir", 11.55, -3.85, 0.02], ["Ir", 13.43, -1.92, 0.0], ["Ir", 15.33, 0.02, 0.0], ["Ir", 5.76, -11.5, 1.9], ["Ir", 7.68, -9.59, 1.92], ["Ir", 9.6, -7.68, 1.92], ["Ir", 11.51, -5.76, 1.93], ["Ir", 13.43, -3.84, 1.93], ["Ir", 15.34, -1.92, 1.93], ["Ir", 7.68, -11.51, 3.84], ["Ir", 9.6, -9.61, 3.83], ["Ir", 11.51, -7.68, 3.82], ["Ir", 13.45, -5.78, 3.82], ["Ir", 15.36, -3.84, 3.81], ["Ir", 13.42, -7.65, 5.76], ["Ir", 15.34, -5.79, 5.77], ["Ir", 3.81, -3.82, -3.83], ["Ir", 5.74, -1.91, -3.87], ["Ir", 7.66, 0.01, -3.84], ["Ir", 3.82, -5.77, -1.91], ["Ir", 11.53, 1.91, -1.94], ["Ir", 13.43, 3.82, -1.91], ["Ir", 5.77, -5.77, 0.0], ["Ir", 7.66, -3.87, 0.05], ["Ir", 11.53, 0.01, 0.02], ["Ir", 13.45, 1.9, 0.0], ["Ir", 5.77, -7.67, 1.93], ["Ir", 7.67, -5.76, 1.92], ["Ir", 9.59, -3.85, 1.93], ["Ir", 11.53, -1.92, 1.93], ["Ir", 13.43, 0.0, 1.92], ["Ir", 5.77, -9.61, 3.82], ["Ir", 7.65, -7.67, 3.82], ["Ir", 9.59, -5.74, 3.8], ["Ir", 11.49, -3.82, 3.82], ["Ir", 13.43, -1.9, 3.82], ["Ir", 15.35, -0.01, 3.82], ["Ir", 5.77, -11.5, 5.78], ["Ir", 7.65, -9.61, 5.76], ["Ir", 15.35, -1.88, 5.76], ["Ir", 11.51, -7.71, 7.68], ["Ir", 13.45, -5.78, 7.68], ["Ir", 15.35, -3.83, 7.67], ["Ir", 1.93, -3.85, -1.93], ["Ir", 3.84, -1.91, -1.91], ["Ir", 5.75, -0.01, -1.92], ["Ir", 3.83, -3.85, 0.01], ["Ir", 5.76, -1.9, 0.03], ["Ir", 7.65, 0.05, 0.04], ["Ir", 9.6, 1.89, 0.0], ["Ir", 3.84, -5.75, 1.93], ["Ir", 5.75, -3.84, 1.91], ["Ir", 7.66, -1.91, 1.92], ["Ir", 9.59, 0.02, 1.92], ["Ir", 11.51, 1.91, 1.93], ["Ir", 3.84, -7.66, 3.82], ["Ir", 5.76, -5.76, 3.84], ["Ir", 7.68, -3.84, 3.83], ["Ir", 9.6, -1.92, 3.84], ["Ir", 11.51, 0.01, 3.84], ["Ir", 5.77, -7.66, 5.76], ["Ir", 7.67, -5.74, 5.76], ["Ir", 9.59, -3.83, 5.76], ["Ir", 11.51, -1.91, 5.76], ["Ir", 5.77, -9.61, 7.68], ["Ir", 7.67, -7.68, 7.69], ["Ir", 9.58, -5.74, 7.69], ["Ir", 1.91, -1.92, 0.01], ["Ir", 3.84, -0.01, -0.01], ["Ir", 5.76, 1.92, -0.01], ["Ir", 1.92, -3.85, 1.91], ["Ir", 3.85, -1.92, 1.9], ["Ir", 5.76, -0.02, 1.92], ["Ir", 3.87, -3.86, 3.82], ["Ir", 3.85, -5.78, 5.75], ["Ir", 3.86, -7.67, 7.67], ["Ir", 3.86, -9.59, 9.58]]}, "run_times": ["relaxations with the learned potential PET-MAD, and not DFT, 4 runs (208 atoms): 27 to 32 s each on 4 vCPUs (AMD EPYC).", "PBEsol test for moments, in VASP, 3 runs (208 atoms): 3,161 to 5,959 s each on 32 vCPUs (AMD EPYC, Intel Xeon).", "PBEsol relaxation, in VASP, 4 runs (208 atoms): 1,734 to 4,232 s each on 32 vCPUs (AMD EPYC).", "r²SCAN single point with optical matrix elements, in VASP, 6 runs (208 atoms): 3,081 to 9,723 s each on 32 vCPUs (AMD EPYC, Intel Xeon).", "PBEsol single point with optical matrix elements, in VASP, 6 runs (208 atoms): 2,370 to 4,335 s each on 32 vCPUs (AMD EPYC, Intel Xeon).", "LDA single point with optical matrix elements, in VASP, 6 runs (208 atoms): 1,721 to 6,165 s each on 32 vCPUs (AMD EPYC, Intel Xeon)."]}